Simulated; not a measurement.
{"formula": "CrOCl", "space_group": "Pmmn", "property": "the elastic constants, and the bulk, shear and Young's moduli", "method": {"name": "small strains, starting from the crystal as relaxed in SCAN", "program": "VASP 6.6.1", "run_in": "SCAN", "as_run": ["VASP strained the relaxed crystal, in SCAN."], "by_quantity": ["bulk modulus: SCAN, Hill's mean"], "in_general": "The cell is strained slightly along each independent direction, its atoms are relaxed, and the elastic constants are read from the stresses, in the ground state's own method and magnetic order. The moduli are Hill's means for a dense polycrystal at 0 K. They say how a perfect crystal gives at first, and nothing of when it yields or breaks. Our DFT code, VASP or ABINIT gives the forces and stresses, and our own scripts fit the constants to them. Outside our DFT code they also relax the atoms, and they correct VASP's stress for its cutoff."}, "notes": ["VASP strained the relaxed crystal, in SCAN."], "caution": "Some of these results are doubtful; see the notes after them.", "values": {"bulk_modulus_in_GPa": 39, "shear_modulus_in_GPa": 31, "Young's_modulus_in_GPa": 73}, "structure": {"origin_choice": 2, "cell": {"a": 3.184, "b": 3.86, "c": 7.927}, "sites": [["Cr", "2a", 0.25, 0.25, 0.1058], ["O", "2b", 0.25, 0.75, 0.0523], ["Cl", "2b", 0.25, 0.75, 0.6809]], "relaxed_in": "SCAN", "starting_structure": "a calculated one from the Materials Project"}, "notes_on_the_results": {"notes": ["Elastic constants in GPa (atoms relaxed under strains of about 1%, x along a and y in the plane of a and b): C₁₁ = 189, C₁₂ = 33.9, C₁₃ = 7.9, C₂₂ = 264, C₂₃ = 5.6, C₃₃ = 15.7, C₄₄ = 13.5, C₅₅ = 9.8, C₆₆ = 62.3.", "A polycrystal, by Hill's mean: bulk modulus 38.8 GPa, shear modulus 31.0 GPa, Young's modulus 73.5 GPa, Poisson's ratio 0.18. The crystal is so anisotropic that the mean is only a rough guide, since Reuss's and Voigt's bounds put the bulk modulus between 15.1 and 62.6 GPa and the shear modulus between 16.8 and 45.2 GPa."]}, "run_times": {"this_calculation": ["The learned potential PET-OMat, finite-difference Hessian to precondition DFT's relaxation, 7 runs (6 atoms): 13 to 16 s each on 4 vCPUs (AMD EPYC), summing to 97 s.", "VASP, SCAN relaxation in a fixed cell for the elastic constants, 7 runs (6 atoms, 180 k-points, spin-polarised): from 3.9 min (2 steps) to 10 min (5 steps) on 16 vCPUs, summing to 52 min.", "Together these used 14 vCPU-hours."]}}